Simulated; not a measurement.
{"material": "amorphous Ta₉₅Hf₅ oxide", "nominal_atomic_percent": {"Hf": 1.44, "O": 71.22, "Ta": 27.34}, "how_its_cells_were_made": "The learned potential PET-MAD-S 1.6 cooled 6 melts of about 100 atoms (starting temperature 4100 to 4400 K) at 91 to 97 K/ps, with its pressure corrected to DFT's, to 45% of their starting temperature, and then to 300 K in a few ps. VASP, in r²SCAN+rVV10 without spin, then relaxed each glass's atoms and volume at 0 K. Springs kept the hot anions from pairing. So fast a quench leaves more disorder than a real glass has, and the composition may really crystallise or unmix.", "cell": "Number 5 of 6. One cell's values scatter about the glass's.", "atoms_in_the_cell": {"Hf": 1, "O": 72, "Ta": 28}, "structure": {"method": "A learned potential's quench, last relaxed in r²SCAN+rVV10 by our DFT code.", "cubic_cell_side_angstrom": 11.22, "positions_angstrom": {"Hf": [[8.95, 5.99, 10.2]], "O": [[0.51, 6.44, 6.62], [3.16, 5.38, 4.11], [10.28, 0.79, 0.34], [7.66, 4.45, 9.82], [3.31, 9.97, 7.8], [10.77, 6.83, 9.42], [8.02, 3.27, 4.43], [5.49, 5.51, 10.72], [6.75, 1.47, 5.98], [6.0, 2.3, 0.1], [8.5, 3.01, 0.88], [9.52, 0.78, 5.17], [1.02, 2.76, 10.97], [9.14, 1.04, 2.79], [3.1, 1.34, 0.48], [9.62, 7.26, 0.48], [6.25, 8.97, 6.62], [9.58, 10.89, 7.72], [10.29, 4.59, 10.69], [1.47, 8.23, 9.7], [9.45, 5.07, 5.96], [4.82, 10.85, 2.01], [6.47, 1.62, 2.91], [2.89, 7.45, 7.83], [7.94, 7.2, 8.86], [3.85, 3.84, 7.57], [2.06, 5.18, 8.97], [0.84, 3.93, 7.0], [5.13, 0.12, 10.74], [2.05, 4.51, 1.82], [3.94, 3.58, 10.29], [4.07, 8.79, 0.15], [2.95, 1.52, 8.79], [9.04, 10.06, 10.59], [7.94, 5.67, 0.85], [2.13, 10.1, 1.83], [6.93, 7.98, 3.55], [2.15, 8.13, 3.5], [5.37, 8.43, 9.02], [7.66, 10.96, 1.18], [5.63, 2.05, 8.51], [0.71, 9.9, 7.24], [4.01, 6.35, 2.0], [2.14, 2.9, 5.16], [3.72, 2.69, 2.66], [2.75, 10.39, 10.08], [9.08, 9.17, 5.68], [0.22, 9.14, 4.8], [9.05, 8.91, 2.31], [1.07, 1.27, 7.3], [5.75, 4.33, 1.79], [11.11, 2.66, 1.94], [5.97, 5.35, 4.21], [5.33, 5.93, 8.05], [8.53, 6.0, 3.47], [11.09, 10.82, 2.74], [0.65, 0.32, 4.95], [11.13, 9.44, 0.66], [10.85, 3.14, 4.6], [7.34, 6.78, 6.08], [3.8, 1.53, 6.29], [7.16, 10.68, 4.38], [6.52, 7.73, 1.03], [1.65, 1.53, 3.06], [6.65, 4.15, 6.49], [0.39, 11.01, 9.6], [3.06, 10.98, 4.29], [4.84, 3.05, 4.73], [0.51, 5.77, 3.92], [9.57, 2.06, 9.59], [3.58, 6.78, 10.18], [1.25, 6.93, 1.16]], "Ta": [[3.29, 1.69, 4.32], [6.5, 7.38, 7.76], [1.21, 6.71, 8.3], [4.03, 5.14, 9.22], [3.43, 10.62, 0.68], [4.63, 4.46, 3.29], [3.53, 8.69, 9.23], [10.55, 10.41, 6.02], [9.62, 10.56, 1.37], [7.03, 4.04, 0.32], [4.86, 7.02, 0.51], [11.2, 4.83, 5.52], [8.09, 7.29, 2.12], [10.28, 2.82, 0.01], [0.19, 7.81, 11.16], [7.33, 8.99, 5.08], [1.81, 11.04, 8.34], [4.48, 1.77, 9.96], [10.86, 1.5, 3.65], [5.54, 2.7, 6.65], [1.47, 10.02, 3.69], [6.17, 0.73, 1.29], [2.01, 6.35, 2.92], [2.28, 2.71, 7.09], [9.8, 0.15, 9.51], [7.71, 5.11, 5.02], [1.86, 2.73, 1.45], [7.78, 1.36, 4.33]]}}, "density": {"method": "The volume that VASP's r²SCAN+rVV10 gave after the learned potential's quench.", "known_error": "It was 4% from the measured density (root mean square) in 45 oxide glasses and dense films.", "g_per_cm3": 7.52}, "thermal_conductivity": {"method": "Calculated by the harmonic theory of Allen and Feldman, in r²SCAN+rVV10 without spin, by our plane-wave PAW DFT code. That relaxed the cell's atoms again at its volume, to 0.003 eV/Å, and found its force constants by perturbation theory, at 500 eV and Γ. They were interpolated to 4×4×4 wavevectors, with the long-ranged forces of the Born charges. A mode's diffusivity sums its couplings to the others by the heat flux, and we gave that sum's delta function a Gaussian's standard deviation of 1.1 meV, which is four spacings of the lower half of the modes. The modes have Bose–Einstein statistics, and the structure is frozen at every temperature. Anharmonicity, the long free paths of sound waves, any electrons' heat and a film's interfaces are left out.", "known_error": "It usually reads low, and it failed its check on films. For about 55 bulk oxide glasses at room temperature, it gave a median 0.8 of the measured value, and 0.65 to 1.1 for eight in ten. About a quarter of those were measured as diffusivities, which we multiplied by our own heat capacities. For 19 oxide and nitride films the median was 0.8 too, but that range was 0.5 to 1.6, and it predicted the changes between one laboratory's films no better than assuming none. In–Zn and In–Ga–Zn oxides read 0.45 to 0.75, and no oxide of Hf or Zr could be checked. Other temperatures are nearly unchecked, and the cold values can be much lower still, as Si₃N₄'s was at 100 K.", "at_300_k_w_per_m_k": 0.634, "along_x_y_and_z_at_300_k_w_per_m_k": [0.659, 0.651, 0.591], "by_temperature_w_per_m_k": {"100 K": 0.329, "150 K": 0.442, "200 K": 0.525, "250 K": 0.587, "300 K": 0.634, "400 K": 0.695, "500 K": 0.731, "600 K": 0.753}}, "dielectric_response": {"method": "Perturbation theory in r²SCAN+rVV10 by our DFT code, on a shifted 2×2×2 mesh, with the ions' part from the harmonic modes at Γ. One soft mode can dominate that part in a cell.", "known_error": "These weren't themselves checked against measurements. In 356 oxide cells both constants were a median 2% above those of a method in VASP, whose static constant erred by about 25% against measured oxides. That one was 1.6 to 1.8 times too high for five of nine films with much La or Zr, and only 0.4 to 0.6 of the four highest measured constants, those of Nb₂O₅, SrTa₂O₆, LaLuO₃ and a bismuth borate.", "electronic_dielectric_constant": 4.25, "static_dielectric_constant": 17.6, "mean_born_charges_e": {"Hf": 5.18, "O": -2.45, "Ta": 6.12}}, "run_times": ["r²SCAN+rVV10 relaxation, perturbation theory with a field and Allen–Feldman sums in our DFT code (101 atoms): 693 s on 16 vCPUs (AMD EPYC)."]}